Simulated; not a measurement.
{"formula": "Ce2IrIn8", "space_group": "P4/mmm", "property": "magnetic ground state among collinear orders", "method": {"name": "r²SCAN", "program": "dft", "known_error": "On compounds of Ce, Yb and the actinides in our tests, it told rightly whether a magnet has a net moment or is an antiferromagnet in 29 of 41, and gave moments to 30 of 43 that have no magnetic order."}, "notes": ["The moments are spins alone, and a site's is that within a sphere whose radius is about 0.4 of its atom's shortest bond.", "The values with spin–orbit coupling rest on a further run, with no atom moved and the spins started along c. All the others leave it out. A small change in Ce's spin doesn't show that the coupling matters little.", "r²SCAN leaves the 4f electron of trivalent Ce at the Fermi level, which can make an insulator a metal. A partly filled 4f shell has several states in r²SCAN, and a calculation can end in one that is up to 0.1 eV per atom above the lowest.", "r²SCAN can give a metal moments that are too large, or that the real one lacks, and can choose the wrong order.", "The moment on Ce is the spin alone, without the orbital moment, which opposes the spin and is usually larger."], "caution": "Some of these results are doubtful; see the notes after them.", "structure": {"cell": {"a": 4.705, "c": 12.192}, "sites": [["Ce", "2g", 0, 0, 0.3063], ["Ir", "1a", 0, 0, 0], ["In", "2e", 0, 0.5, 0.5], ["In", "2h", 0.5, 0.5, 0.3057], ["In", "4i", 0, 0.5, 0.1204]], "relaxed_in": "r²SCAN", "starting_structure": "a measured one from the Crystallography Open Database"}, "values": {"magnetic_order": "antiferromagnetic", "kind_of_order_is_decided_in_this_method": true, "net_moment_μB_per_formula_unit": 0.0, "site_moments_μB": {"Ce": [0.96, -0.96]}, "with_spin_orbit": {"sizes_of_spin_moments_μB": {"Ce": 0.94}}, "without_it_on_the_same_k_points": {"sizes_of_spin_moments_μB": {"Ce": 0.96}}, "list_of_orders": [{"order": "the ground state's order (spins opposed in all of the Ce–Ce pairs at 4.70 Å, all at 4.72 Å and none at 7.47 Å)", "energy_meV_per_magnetic_atom": -8.5}, {"order": "spins opposed in all of the Ce–Ce pairs at 4.70 Å, all at 4.72 Å and all at 7.47 Å", "energy_meV_per_magnetic_atom": -7.6}, {"order": "spins opposed in all of the Ce–Ce pairs at 4.70 Å, none at 4.72 Å and none at 7.47 Å", "energy_meV_per_magnetic_atom": -5.6}, {"order": "spins opposed in all of the Ce–Ce pairs at 4.70 Å, none at 4.72 Å and all at 7.47 Å", "energy_meV_per_magnetic_atom": -5.0}, {"order": "parallel spins", "energy_meV_per_magnetic_atom": 0}]}, "measured": ["Measurements find no magnetic order, down to 0.05 K, on a single crystal (Thompson et al., arXiv:cond-mat/0012260, 2000)."], "ground_state": {"method": "r²SCAN", "program": "dft", "energy_above_hull_meV_per_atom": 0}, "notes_on_the_results": {"notes": ["By their coarse meshes of k-points, the list's energies can be several meV off.", "Spins are opposed in all of the Ce–Ce pairs at 4.70 Å and in all at 4.72 Å. The spins form (111) layers 1.2 to 2.0 Å apart, two up and two down.", "This is the lowest state found from 13 collinear starts. The list's distances and energies, per Ce, are from rougher runs with fewer k-points, on the structure relaxed from parallel spins. With the full k-points, and relaxed only where that promised a gain, this state lies 9.0 meV per Ce below parallel spins. Relaxing this order promised next to no gain, so its structure is the one to which the parallel start relaxed. The list leaves out further states, from −0.9 up."]}}